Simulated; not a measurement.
{"formula": "LiSn2As2", "space_group": "R-3m", "property": "relaxed structure and ground state", "method": {"name": "BLYP", "program": "dft", "in_general": "The crystal is relaxed with density functional theory in a plane-wave PAW code, using BLYP, a GGA functional, with spin. DFT starts from a learned potential's guess (PET-MAD or PET-OMat) where that lies near the starting structure, and from the starting structure too where the guess goes far. A few collinear magnetic orders are tried wherever a moment survives, and the relaxation keeps the starting symmetry unless such an order lowers it. All this is at 0 K, for perfectly ordered crystals, without zero-point energy, spin–orbit coupling, a Hubbard U or long-range dispersion forces.", "caveats": ["The real crystal has Sn in place of some of this Li. This is the ideal LiSn₂As₂."]}, "values": {"volume_Å3_per_atom": 26.78, "density_g_per_cm3": 4.89, "formation_energy_eV_per_atom": -0.215, "band_gap_eV": 0.0, "magnetic_order": "none"}, "structure": {"cell": {"a": 4.145, "c": 26.995}, "sites": [["Li", "3a", 0, 0, 0], ["Sn", "6c", 0, 0, 0.218], ["As", "6c", 0, 0, 0.3968]], "relaxed_in": "BLYP", "starting_structure": "a calculated one, made by putting other elements into a structure from the Materials Project or the Crystallography Open Database and relaxing it with the learned potential PET-OMat", "before_relaxation": {"space_group": "R-3m", "cell": {"a": 4.015, "c": 26.041}, "sites": [["Li", "3a", 0, 0, 0], ["Sn", "6c", 0, 0, 0.2144], ["As", "6c", 0, 0, 0.3977]]}}, "notes_on_the_results": {"notes": ["Relaxed LiSn₂As₂: space group R-3m, 5 atoms in the primitive cell, 26.78 Å³ per atom, 4.89 g/cm³", "Neighbours: Li has 6 As at 2.94 Å [LiAs₆ octahedron]. Sn has 3 As at 2.77 Å [SnAs₃ trigonal pyramid]. As has 3 Sn at 2.77 Å and 3 Li at 2.94 Å. The shortest Sn–Sn distance is 3.66 Å and Li–Sn 3.93 Å.", "The strongest bonds, judged by their lengths, form layers, and the shortest contact between those is Sn–Sn at 3.66 Å.", "Formation energy: −0.215 eV per atom, from bcc Li (space group Im-3m), grey Sn (space group Fd-3m) and grey As (space group R-3m).", "Magnetism: no moments survive from a start with parallel spins.", "Band gap (BLYP): none, so it is a metal. The density of states at the Fermi level, averaged over about 0.1 eV, is 0.38 per eV per atom."]}, "run_times": {"this_calculation": ["The learned potential PET-MAD, first guess at the structure, which DFT may not use (5 atoms): 10 s on 4 vCPUs (Intel Xeon).", "BLYP single point, 3 runs (5 atoms): from 4 s (338 k-points, light settings) to 5 s (338 k-points, spin-polarised, light settings) on 4 vCPUs (AMD EPYC), summing to 14 s.", "BLYP relaxation, 2 runs (5 atoms): 10 s (392 k-points, 8 steps) and 13 s (722 k-points, 5 steps) on 4 vCPUs (AMD EPYC).", "BLYP single point with band energies (5 atoms, 392 k-points, bands at 208 k-points): 9 s on 4 vCPUs (AMD EPYC).", "Together these used 3.7 vCPU-minutes."]}}